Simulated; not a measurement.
{"formula": "C10H8N4S", "space_group": "P3_221", "property": "orbital make-up of the electronic states", "method": {"name": "r²SCAN+rVV10, with Löwdin's projections of the states", "program": "our DFT code", "known_error": "In our tests on 61 crystals, our DFT code and VASP agreed within 0.05 eV on a centre and 1 point on a share nine times in ten, but another choice of orbitals often changes a share by 10 to 60% of itself, and typically moves a centre by 0.1 eV, or by 0.3 for an early metal's d and 0.7 for a metal's p."}, "notes": ["Our DFT code projects the states on free atoms' orbitals, made orthogonal by Löwdin's method, and our own script averages over energy, so counts and shares are approximate.", "A shell's centre is the mean energy of the middle 80% of its filled states, over all its element's atoms, and its marks are the means around their 10% and 90% points. Its count includes its share of the bonds, so a formally empty shell has one too.", "What a shell has below the lowest energy that is counted, as in the 2s bands of N, O and F, is left out, so its count can be short.", "Energies are from the valence-band top, and states are counted down to −12 eV. A shell may have gaps between its marks, so its centre is a mean and needn't be a level. Weight in a distant band can pull a mark far out, and the centre too.", "The shares of the highest filled and the lowest empty state are means over any states that are degenerate with them. Those within 0.3 eV can differ, since a flatter band nearby can outweigh that state.", "The rest of the states lies in shells that aren't named, such as most elements' outer s, or in no orbital, as between the atoms.", "The remaining notes are on the crystal's structure and ground state.", "In a crystal of molecules, the gap in r²SCAN+rVV10 was typically 35 to 45% narrower than by G₀W₀ in our tests."], "values": {"filled_shells": {"C 2p": {"electrons_per_atom": 2.7, "centre_eV": -4.67, "lower_mark_eV": -9.5, "upper_mark_eV": -0.3}, "H 1s": {"electrons_per_atom": 0.7, "centre_eV": -6.37, "lower_mark_eV": -9.6, "upper_mark_eV": -4.4}, "N 2p": {"electrons_per_atom": 3.4, "centre_eV": -4.42, "lower_mark_eV": -10.0, "upper_mark_eV": -1.1}, "S 3p": {"electrons_per_atom": 3.7, "centre_eV": -3.35, "lower_mark_eV": -6.9, "upper_mark_eV": -0.7}}, "shares_within_0.3_eV_of_the_valence_band_top_percent": {"C 2p": 88, "N 2p": 7, "S 3p": 3, "the rest": 1}, "shares_within_0.3_eV_of_the_conduction_band_bottom_percent": {"C 2p": 72, "S 3p": 18, "N 2p": 1, "the rest": 8}, "shares_of_the_highest_filled_state_percent": {"C 2p": 90, "N 2p": 7, "S 3p": 1, "the rest": 2}, "shares_of_the_lowest_empty_state_percent": {"C 2p": 73, "S 3p": 19, "N 2p": 1, "the rest": 7}}, "structure": {"cell": {"a": 7.057, "c": 16.464}, "sites": [["C", "6c", 0.0492, 0.1368, 0.6115], ["C", "6c", 0.0788, 0.8408, 0.3652], ["C", "6c", 0.1535, 0.6622, 0.4803], ["C", "6c", 0.2067, 0.6019, 0.7607], ["C", "6c", 0.3314, 0.6898, 0.3665], ["H", "6c", 0.0402, 0.6746, 0.5211], ["H", "6c", 0.0351, 0.4811, 0.7583], ["H", "6c", 0.1484, 0.2609, 0.5674], ["H", "6c", 0.278, 0.6527, 0.9697], ["N", "6c", 0.1738, 0.7256, 0.401], ["N", "6c", 0.2857, 0.5872, 0.498], ["S", "3a", 0.1474, 0, "2/3"]], "relaxed_in": "r²SCAN+rVV10", "starting_structure": "a measured one from the Crystallography Open Database"}, "ground_state": {"method": "r²SCAN+rVV10", "program": "our DFT code", "energy_above_hull_meV_per_atom": 264, "magnetic_order": "none"}, "notes_on_the_results": {"notes": ["The remaining notes are on the crystal's structure and ground state.", "Its volume ends 7% smaller than in the measured structure from which it began. The calculation leaves out thermal and zero-point expansion."]}, "run_times": {"this_property": ["Our DFT code, r²SCAN+rVV10 single point with density of states (69 atoms, 48 k-points, 324-point k-mesh for the density of states): 4.9 min on 16 vCPUs (Intel Xeon)."]}}